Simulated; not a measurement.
{"formula": "Ba5Ta4O15", "space_group": "P-3m1", "property": "the band gap in LAK, TASK, mTASK or HLE17, semilocal stand-ins for a hybrid", "method": {"name": "a meta-GGA made for gaps, starting from the crystal as relaxed in r²SCAN", "program": "VASP 6.6.1", "settings": {"functional": "TASK"}, "run_in": "TASK", "in_general": "Each meta-GGA is self-consistent on the ground state's structure and magnetic order, without spin–orbit coupling. Against measured gaps, our mean signed errors for s–p semiconductors and for insulators over 4.5 eV were: TASK +0.1 and −0.5 eV, mTASK +0.4 and +0.5, LAK −0.2 and −2.4, HLE17 −0.3 and −1.7, and r²SCAN −0.6 and −2.5. All were low for oxides with empty d shells, and TASK averaged −0.7 in oxides and fluorides. VASP gives the levels, and our own scripts find the band edges. Any check in GPAW calls Libxc through a wrapper of our own for LAK and HLE17, and makes some of its PAW files afresh."}, "values": {"band_gap_in_TASK_in_eV": 4.23, "excess_of_the_least_direct_gap_over_the_band_gap_in_TASK_in_eV": 0.02}, "structure": {"cell": {"a": 5.8, "c": 11.85}, "sites": [["Ba", "1a", 0, 0, 0], ["Ba", "2d", "1/3", "2/3", 0.2114], ["Ba", "2d", "1/3", "2/3", 0.5681], ["Ta", "2c", 0, 0, 0.3137], ["Ta", "2d", "1/3", "2/3", 0.8962], ["O", "3e", 0.5, 0, 0], ["O", "6i", 0.1633, 0.8367, 0.3859], ["O", "6i", 0.1689, 0.8311, 0.8093]], "relaxed_in": "r²SCAN", "starting_structure": "a measured one from the Crystallography Open Database"}, "notes_on_the_results": {"notes": ["Band gap in TASK, by VASP, on the structure that r²SCAN gave: 4.23 eV, indirect, from A to Γ. At their nearest, the two edges' k-points lie 0.27 Å⁻¹ apart. The least direct gap is 4.24 eV, at A.", "Band gap in r²SCAN itself, by our DFT code in the ground state: 3.62 eV, indirect, from A to Γ."]}, "run_times": {"this_calculation": ["VASP, TASK ground state and band-edge search (24 atoms, 36 k-points): 8.1 min on 16 vCPUs (AMD EPYC)."]}}